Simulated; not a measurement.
{"what": "The least recoil energy that knocks WO off a surface, as in sputtering and in the ion step of plasma atomic layer etching", "surface": "bare W(110), then modified (added O: 4 in the cell, or 4.7 per nm²)", "kick": "It's given to the group WO, led by its W, with ligands that it shared with its neighbours, along the outward normal. All its atoms get the same velocity, whereas a real collision usually hits one. Of a recoil of the W alone, only 92% would be the motion of the group as a whole, so its threshold could be quite different.", "series": "Other records change the material, its ending, the modifier, its coverage, the kicked atoms or the angle.", "method": "Born–Oppenheimer molecular dynamics in plane-wave PAW DFT, with r²SCAN in VASP, a cutoff of 400 eV and no dipole correction. It has a shifted 2×2 mesh, Gaussian smearing of 0.2 eV, whose free energy it follows, and the PAW files O and W.", "search": "The kicked atoms are given one common velocity, and the rest start still, at 0 K. Velocity Verlet moves them on VASP's forces, with no thermostat and a time step that keeps each move under about 0.1 Å. As bonds stretch, the electrons are solved again from spin-polarised starts, and a lower state is taken. A trial near the threshold then goes back to about where that state became the lower. The energy that it still gains is added to the outward motion of the kicked atoms and their ligands. A trial ends once the leading atom has turned back, or has come clear, with whatever it carries, by 2.5 Å more than the covalent radii's sum and at least 4 Å, or by 0.8 Å less once it's over the whole slab and pulled by under 0.2 eV/Å. One that does neither in 1.6 ps or 700 steps, or that nears the slab's next image, counts as not leaving. One that is clear counts as leaving if it has energy to spare. That is its kinetic energy along the normal, less the binding that remains and the numerical drift of the total energy, of which a hot molecule, or one with atoms that weren't kicked, is charged only its rise's share. The binding comes from the slab and the fragment calculated apart, each neutral and as it stands. Kicks are tried until one that takes it off and one that doesn't lie within 6%. That assumes that a stronger kick never does less, which can fail where the atom runs into others or can take them with it. Where that seemed likely, a weaker kick was tried too.", "limits": "This is one site and one direction, and counts only the first flight. What leaves is taken to be neutral, and the electrons stay in their lowest state that was found. Their total spin is free to change, which a real flight may be too quick for, and would then cost more. There are no vibrations, which would spread the threshold, and no spin–orbit coupling, which would lower it for a heavy open-shell atom. It isn't the ion energy at which sputtering begins, since an ion passes on only part of its energy, and that has to be turned outwards.", "check_against_measurements": "Three thresholds in r²SCAN were checked against electron-beam damage. A threshold's largest part is the energy to free an atom, which was checked by 24 elements' cohesive energies, without zero-point or spin–orbit terms. In r²SCAN those are a mean of 0.36 eV (6%) off, and the differences between elements 0.51 eV (25%), of which 94% have the right sign. The three thresholds meet the marks that were set beforehand, but those differences miss theirs, of 20%, so a comparison between elemental solids is rough. W's own cohesive energy is 8.06 eV, 9.4% under the measured one (Kittel, 2005). Its bonds to other elements weren't checked.", "slab": "W₆₀O₄, over 85 Å². The slab was cut from the bulk crystal, with 5 atomic layers. The lowest 2 are held at the bulk's places. The modified layer is the lowest, in r²SCAN+rVV10 in our DFT code, of those that learned potentials proposed after 7,914 trial structures. A plasma leaves a layer that is less ordered, and often thicker. Its lattice is r²SCAN+rVV10's, from our DFT code. Its free atoms were relaxed in r²SCAN in VASP, to a largest force of 0.03 eV/Å.", "threshold_in_r²SCAN": {"eV": 15.2, "between_eV": [15.2, 16.07], "found": "where the spare energy vanishes, by interpolation", "the_W_leaves_just_above_it_as": "W"}, "the_kicked_atoms": {"about": "In r²SCAN, before the kick. Bonds are judged by distance, up to 1.25 times the covalent radii's sum, but none is counted between a compound's cations, and only one for an H on a non-metal. Bader's charges scatter by about 0.1 e between like atoms.", "kicked_mass_Da": 199.8, "depth_of_the_W_under_the_highest_atom_Å": 1.15, "bonds_to_the_rest_Å": {"W–W": [2.68, 2.71, 2.72, 2.75, 2.79, 2.86, 3.12, 3.13, 3.14, 3.2], "W–O": [2.11], "O–W": [2.04, 2.05]}, "bonds_within_the_group_Å": {"W–O": [2.08]}, "in_the_way": "Going straight, a kicked W would pass 1.78 Å from O 60. They're 2.11 Å apart at rest, and their covalent radii sum to 2.28. So it probably has to squeeze past, and the threshold may not be a measure of its bonds alone.", "Bader_charges_e": {"the_kicked_W": 0.52, "the_whole_group": -0.52, "mean_of_the_atoms_that_hold_it": {"O": -1.06, "W": 0.21}}}, "frozen_removal_energy": {"about": "The energy to take the kicked atoms far away with every atom frozen, theirs and the slab's, as single points on the r²SCAN structure. The slab and the free atoms are each neutral, and each the lowest that a few starting spins led to. The other methods start from r²SCAN's electronic states, and only rVV10 has long-range dispersion. Nothing relaxes, so it's more than a desorption energy.", "eV": {"r²SCAN": 13.37, "r²SCAN+rVV10": 13.87, "PBEsol": 14.27, "RPBE": 11.63}, "the_methods": "agree that it costs energy", "spread_eV": 2.64, "spread_%_of_r²SCAN's": 19.8, "moments_in_r²SCAN_μB": {"free WO": 4, "the slab that is left": 0.0}}, "trials_in_r²SCAN": [{"kick_eV": 13.6, "outcome": "W comes clear, but would fall back", "kicked_atoms_that_the_W_left_behind": ["O"], "after_fs": 465, "steps_calculated": 158, "highest_rise_of_the_group's_centre_Å": 4.67, "kinetic_energy_along_the_normal_eV": 0.1, "binding_that_remains_eV": 0.15, "spare_eV": -0.05, "gained_by_changes_of_spin_state_eV": 0.04, "drift_of_the_total_energy_%_of_the_kick": -0.1}, {"kick_eV": 14.41, "outcome": "W comes clear, but would fall back", "kicked_atoms_that_the_W_left_behind": ["O"], "after_fs": 442, "steps_calculated": 152, "highest_rise_of_the_group's_centre_Å": 5.34, "kinetic_energy_along_the_normal_eV": 0.17, "binding_that_remains_eV": 0.16, "spare_eV": 0.0, "gained_by_changes_of_spin_state_eV": 0.03, "drift_of_the_total_energy_%_of_the_kick": 0.1}, {"kick_eV": 15.2, "outcome": "W comes clear, but would fall back", "kicked_atoms_that_the_W_left_behind": ["O"], "after_fs": 335, "steps_calculated": 129, "highest_rise_of_the_group's_centre_Å": 4.65, "kinetic_energy_along_the_normal_eV": 0.13, "binding_that_remains_eV": 0.17, "spare_eV": -0.06, "drift_of_the_total_energy_%_of_the_kick": 0.2}, {"kick_eV": 16.07, "outcome": "W leaves", "kicked_atoms_that_the_W_left_behind": ["O"], "after_fs": 242, "steps_calculated": 89, "highest_rise_of_the_group's_centre_Å": 4.9, "kinetic_energy_along_the_normal_eV": 1.59, "binding_that_remains_eV": 0.18, "spare_eV": 1.36, "gained_by_changes_of_spin_state_eV": 0.02, "drift_of_the_total_energy_%_of_the_kick": 0.3}, {"kick_eV": 17.0, "outcome": "W leaves", "kicked_atoms_that_the_W_left_behind": ["O"], "after_fs": 187, "steps_calculated": 68, "highest_rise_of_the_group's_centre_Å": 5.0, "kinetic_energy_along_the_normal_eV": 3.27, "binding_that_remains_eV": 0.14, "spare_eV": 3.13, "gained_by_changes_of_spin_state_eV": 0.01, "drift_of_the_total_energy_%_of_the_kick": 0.0}, {"kick_eV": 19.02, "outcome": "W leaves", "kicked_atoms_that_the_W_left_behind": ["O"], "after_fs": 188, "steps_calculated": 71, "highest_rise_of_the_group's_centre_Å": 5.64, "kinetic_energy_along_the_normal_eV": 5.39, "binding_that_remains_eV": 0.12, "spare_eV": 5.24, "gained_by_changes_of_spin_state_eV": 0.09, "drift_of_the_total_energy_%_of_the_kick": 0.1}], "the_slowest_flight_that_left": {"about": "In r²SCAN, after the kick of 16.07 eV. The rise, the kinetic energy and the pull are along the normal, for the centre of mass of the kicked atoms with any ligands that hung on them, less any that have broken away. Their moment is that within the PAW spheres, which hold only part of it.", "columns": ["fs", "rise_Å", "kinetic_energy_eV", "the_cell's_potential_energy_eV", "pull_back_eV_per_Å", "moment_μB"], "rows": [[14.51, 0.56, 13.73, 2.01, 5.99, 0.0], [29.15, 1.06, 11.3, 3.58, 3.39, 0.0], [44.85, 1.56, 9.62, 5.07, 4.19, 1.31], [62.08, 2.05, 7.29, 7.08, 4.5, 2.72], [80.08, 2.5, 5.81, 8.35, 2.68, 2.99], [104.08, 3.02, 3.94, 10.92, 3.81, 3.02], [133.54, 3.54, 2.74, 11.57, 0.66, 4.17], [166.64, 4.02, 1.53, 12.72, 2.44, 4.34], [207.06, 4.51, 1.25, 11.79, 1.54, 4.51]], "hardest_pull_eV_per_Å": 6.01, "at_a_rise_of_Å": 0.47, "as_W_comes_clear": {"angle_from_the_normal_deg": 16, "kinetic_energy_of_its_sideways_motion_eV": 0.14, "kinetic_energy_of_the_slab_eV": 1.95, "largest_move_of_an_atom_of_the_slab_Å": 1.79}}, "tests_of_the_method": {"The frozen removal energy in r²SCAN on a shifted 4×4 mesh": {"eV": 13.46, "difference_eV": 0.09, "difference_%": 0.7}, "The frozen removal energy in r²SCAN with harder or semicore PAW files at 600 eV": {"eV": 13.24, "difference_eV": -0.13, "difference_%": -1.0}}, "structure": {"about": "In Å, with atoms counted from 0.", "cell": [[10.485, 0.0, 0.0], [-3.813, 8.088, 0.0], [0.0, 0.0, 24.1]], "symbols": ["W", "W", "W", "W", "W", "W", "W", "W", "W", "W", "W", "W", "W", "W", "W", "W", "W", "W", "W", "W", "W", "W", "W", "W", "W", "W", "W", "W", "W", "W", "W", "W", "W", "W", "W", "W", "W", "W", "W", "W", "W", "W", "W", "W", "W", "W", "W", "W", "W", "W", "W", "W", "W", "W", "W", "W", "W", "W", "W", "W", "O", "O", "O", "O"], "positions": [[-0.477, 4.718, 2.0], [0.0, 7.414, 2.0], [1.43, 0.674, 2.0], [1.906, 3.37, 2.0], [2.383, 6.066, 2.0], [4.289, 2.022, 2.0], [4.766, 4.718, 2.0], [5.242, 7.414, 2.0], [6.672, 0.674, 2.0], [7.149, 3.37, 2.0], [-2.86, 6.066, 2.0], [-0.953, 2.022, 2.0], [0.953, 5.392, 4.235], [5.242, 0.0, 4.235], [2.86, 1.348, 4.235], [3.336, 4.044, 4.235], [3.813, 6.74, 4.235], [5.719, 2.696, 4.235], [6.196, 5.392, 4.235], [0.0, 0.0, 4.235], [8.102, 1.348, 4.235], [-1.906, 4.044, 4.235], [-1.43, 6.74, 4.235], [0.477, 2.696, 4.235], [2.387, 6.067, 6.475], [6.671, 0.681, 6.466], [4.288, 2.017, 6.478], [4.774, 4.706, 6.461], [5.242, 7.412, 6.47], [7.154, 3.369, 6.472], [-2.858, 6.078, 6.463], [1.434, 0.678, 6.473], [-0.949, 2.009, 6.459], [-0.478, 4.713, 6.471], [0.007, 7.403, 6.456], [1.905, 3.378, 6.467], [3.823, 6.724, 8.67], [8.113, 1.333, 8.727], [5.73, 2.672, 8.721], [6.196, 5.383, 8.715], [0.006, -0.011, 8.703], [-1.904, 4.019, 8.662], [-1.422, 6.729, 8.703], [2.868, 1.323, 8.678], [0.47, 2.689, 8.721], [0.947, 5.383, 8.71], [5.243, -0.014, 8.737], [3.35, 4.037, 8.71], [5.239, 7.408, 10.921], [-0.987, 2.088, 10.867], [7.168, 3.353, 10.92], [-2.77, 5.959, 10.781], [1.44, 0.651, 10.916], [-0.472, 4.709, 10.922], [-0.018, 7.459, 10.947], [4.262, 2.053, 10.929], [1.96, 3.259, 10.804], [2.429, 5.976, 10.896], [6.697, 0.5, 10.883], [4.763, 4.778, 10.862], [0.761, 5.857, 12.08], [5.485, 3.273, 12.064], [1.232, 8.659, 12.095], [-0.256, 0.524, 12.06]], "held_atoms": [0, 1, 2, 3, 4, 5, 6, 7, 8, 9, 10, 11, 12, 13, 14, 15, 16, 17, 18, 19, 20, 21, 22, 23], "kicked_atoms": [54, 62], "direction_of_the_kick": [0, 0, 1], "moves_of_over_0.2_Å_by_the_end_of_the_trial_at_16.07_eV": {"W 51": [-0.2, -0.07, 0.05], "W 52": [-0.2, -0.1, -0.02], "W 53": [-0.14, -0.07, 0.15], "W 54": [0.45, 0.4, 5.3], "W 55": [0.05, -0.27, 0.56], "W 58": [0.12, 0.16, -0.08], "W 59": [-0.18, 0.01, 0.17], "O 60": [0.31, -0.8, 0.22], "O 61": [-0.09, 0.01, 0.33], "O 62": [-1.75, -0.03, 0.35]}}, "run_times": ["r²SCAN relaxation in VASP (64 atoms): 1,601 s on 32 vCPUs (AMD EPYC).", "single point in VASP (r²SCAN), 12 runs (62 to 64 atoms): 247 to 1,329 s each on 32 vCPUs (AMD EPYC, Intel Xeon).", "single points of a free atom or molecule in VASP, in several spin states (r²SCAN), 3 runs (1 to 2 atoms): 278 to 602 s each on 16 vCPUs (AMD EPYC).", "a leg of a r²SCAN trajectory in VASP, 24 runs (64 atoms): 1,699 to 10,291 s each on 32 vCPUs (AMD EPYC, Intel Xeon).", "single points in VASP (r²SCAN, r²SCAN+rVV10, PBEsol, RPBE), 2 runs (62 to 64 atoms): 269 to 664 s each on 32 vCPUs (AMD EPYC).", "single points of a free atom or molecule in VASP, in several spin states (r²SCAN, r²SCAN+rVV10, PBEsol, RPBE) (2 atoms): 418 s on 16 vCPUs (AMD EPYC).", "r²SCAN single point in VASP, with Bader's charges by critic2 (64 atoms): 307 s on 32 vCPUs (AMD EPYC)."]}